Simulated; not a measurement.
{"formula": "La2Ni2O5", "space_group": "C2/c", "property": "surface energy and band edges", "of": {"face": "(0 1 1)", "termination": "O, with O at 1.17 Å, 2 O at 1.34 Å and La4Ni4O2 at 2.37 Å beneath it as cut"}, "method": {"name": "r²SCAN+U (U = 2.4 eV on Ni) on a slab", "program": "dft"}, "notes": ["The cut isn't flat, but goes round some atoms.", "The slab is bare and stoichiometric. A learned potential (PET-OMat) chose its cut and starting positions, from which r²SCAN+U relaxed it.", "The remaining notes are on the crystal's structure and ground state.", "In our tests on oxides of divalent Mn or Ni, the gap in r²SCAN with a U was mostly too narrow, by up to 1.8 eV.", "r²SCAN+U can choose the wrong magnetic order, or give one to a crystal that really has none."], "caution": "Some of these results are doubtful; see the notes after them.", "structure": {"cell": {"a": 7.837, "b": 7.804, "c": 7.514, "beta": 94.45}, "sites": [["La", "8f", 0.2483, 0.2381, 0.2492], ["Ni", "4a", 0, 0, 0], ["Ni", "4b", 0, 0.5, 0], ["O", "4e", 0, 0.5563, 0.25], ["O", "8f", 0.0315, 0.2329, 0.456], ["O", "8f", 0.2317, 0.0363, 0.9753]], "relaxed_in": "r²SCAN+U (U = 2.4 eV on Ni)", "starting_structure": "a calculated one from the Materials Project", "slab": {"atoms": 72, "thickness_A": 10.8, "surface_cell": {"a": 7.84, "b": 10.83, "gamma": 93.1}}}, "values": {"surface_energy_J_per_m2": null, "ionisation_energy_eV": null, "electron_affinity_eV": null}, "ground_state": {"method": "r²SCAN+U", "program": "dft", "energy_above_hull_meV_per_atom": 91, "magnetic_order": "antiferromagnetic"}, "notes_on_the_results": {"notes": ["More than 3.5 Å below the face, neighbouring atoms move 0.6 Å against each other as the slab relaxes, so it may no longer be a piece of this crystal. So its figures are unreliable, and none is given as a value.", "The cut breaks 18.9 La–O (2.59 to 3.11 Å) and 11.8 Ni–O (1.86 to 2.13 Å) bonds per nm², besides 9.4 La–O (3.15 to 3.25 Å) contacts, for the two new faces together.", "In the slab, the orbitals that have a U started from the crystal's own filling. The free atoms were slightly shaken. Some or all of the outer Ni ions ended in another filling than the crystal's. The outer ions' other fillings weren't searched, and one may lie lower.", "The remaining notes are on the crystal's structure and ground state.", "Another structure of this formula, one from the Materials Project in space group Ima2, lies 15 meV per atom below the crystal."], "on_the_method": {"known_error": "None applies, since it gives no value."}}, "run_times": {"this_property": ["The learned potential PET-OMat, first guess at the structure, which DFT may not use (18 atoms): 10 s on 4 vCPUs (AMD EPYC).", "The learned potential PET-OMat, screening and relaxations of candidate slabs, 4 runs (at most 96 atoms): from 86 s (1 face) to 6.1 min (14 faces) on 16 vCPUs (AMD EPYC), summing to 14 min.", "r²SCAN+U single point, 4 runs (108 atoms, spin-polarised, cell with vacuum): from 9.1 min (6 k-points) to 3.2 h (9 k-points) on 32 vCPUs, summing to 4.2 h.", "r²SCAN+U single point, 10 runs (spin-polarised): from 28 s (18 atoms, 54 k-points) to 14 min (72 atoms, 8 k-points, cell with vacuum) on 16 vCPUs (AMD EPYC), summing to 61 min.", "r²SCAN+U relaxation in a fixed cell, with its SCF unconverged, 3 runs (72 atoms, spin-polarised, cell with vacuum): from 10 min (4 k-points) to 26 min (6 k-points) on 16 vCPUs (AMD EPYC), summing to 51 min.", "r²SCAN+U relaxation in a fixed cell, 3 runs (6 k-points, spin-polarised, cell with vacuum): from 41 min (108 atoms, 5 steps) to 99 min (72 atoms, 9 steps) on 32 vCPUs (AMD EPYC), summing to 3.4 h.", "r²SCAN+U relaxation in a fixed cell, 4 runs (spin-polarised): from 2.7 min (18 atoms, 54 k-points, 5 steps) to 4.5 h (108 atoms, 6 k-points, cell with vacuum, 9 steps) on 16 vCPUs (AMD EPYC), summing to 5.4 h.", "r²SCAN+U single point with band energies, 2 runs (108 atoms, spin-polarised, cell with vacuum): 39 min (6 k-points, bands at 17 k-points) and 51 min (8 k-points, bands at 22 k-points) on 32 vCPUs (Intel Xeon).", "r²SCAN+U single point with band energies (18 atoms, 32 k-points, bands at 1 k-point, spin-polarised): 45 s on 4 vCPUs (AMD EPYC).", "HSE06 single point (18 atoms, 32 k-points, spin-polarised): 5.6 min on 16 vCPUs (AMD EPYC).", "HSE06 single point, 2 runs (72 atoms, spin-polarised, cell with vacuum): 3.5 h (4 k-points) and 8.2 h (6 k-points) on 32 vCPUs (AMD EPYC).", "r²SCAN+U single point, with its SCF unconverged, 3 runs (spin-polarised, cell with vacuum): from 45 min (108 atoms, 9 k-points) to 2.2 h (54 atoms, 80 k-points) on 32 vCPUs (AMD EPYC), summing to 4.0 h.", "r²SCAN+U single point, out of memory (54 atoms, 80 k-points, spin-polarised, cell with vacuum): 9 s on 32 vCPUs (AMD EPYC).", "r²SCAN+U relaxation in a fixed cell, unfinished (72 atoms, 4 k-points, spin-polarised, cell with vacuum): 5.0 h on 32 vCPUs (AMD EPYC).", "Together these used 1078 vCPU-hours.", "These runs were for 5 cuts of its faces together."]}}